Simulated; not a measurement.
{"formula": "Fe2SnBr6Cl2", "space_group": "P-3", "property": "effective masses", "method": {"name": "r²SCAN+U+rVV10 without spin–orbit coupling or phonons, as the bare bands' conductivity masses, averaged over each edge's carriers at 300 K", "program": "The DFT code and BoltzTraP2 26.3.1"}, "notes": ["A carrier's mass is the harmonic mean over directions.", "The distance to the next band is the least at one k-point, among the states within 0.1 eV of the edge.", "Spin–orbit coupling on its heavy atoms can change the masses markedly.", "The moments are held in their order, which a real crystal may have lost at 300 K. Another order, even of nearly the same energy, can halve or double a heavy mass.", "Values are capped at 50 mₑ. A heavier mass is only rough, and the interpolation's noise can make it far too light.", "These masses can depend strongly on the U, and with the same U two codes differed by a quarter in one of our tests. Real carriers in such a crystal may hop as small polarons, which are left out.", "Coordinates of k are in the reciprocal axes of the conventional cell.", "The remaining notes are on the crystal's structure and ground state.", "In our tests on five chlorides and bromides, the gap in r²SCAN with a U was up to 1.5 eV too narrow.", "r²SCAN+U+rVV10 can choose the wrong magnetic order, or give one to a crystal that really has none."], "caution": "Some of these results are doubtful; see the notes after them.", "values": {"electron_mass_mₑ": 8.5, "electron_masses_by_direction_mₑ": {"in the ab plane": 5.7, "along c": "over 50"}, "electron_density_of_states_mass_mₑ": 10, "effective_density_of_conduction_states_at_300_K_per_cm3": 8.3e+20, "conduction_bottom_at": "near k = (0.67, −0.33, 0.25)", "distance_to_the_next_conduction_band_of_its_spin_eV": 0.06, "hole_mass_mₑ": 4.3, "hole_masses_by_direction_mₑ": {"in the ab plane": 4.8, "along c": 3.5}, "hole_density_of_states_mass_mₑ": 7.5, "effective_density_of_valence_states_at_300_K_per_cm3": 5.2e+20, "valence_top_at": "near k = (0.17, 0, 0.5)", "distance_to_the_next_valence_band_of_its_spin_eV": 0.7}, "structure": {"cell": {"a": 6.802, "c": 9.441}, "sites": [["Fe", "2d", "1/3", "2/3", 0.2691], ["Sn", "1a", 0, 0, 0], ["Br", "6g", -0.0061, 0.3485, 0.1821], ["Cl", "2d", "1/3", "2/3", 0.4959]], "relaxed_in": "r²SCAN+U+rVV10 (U = 2.5 eV on Fe)", "starting_structure": "a calculated one from the Alexandria database"}, "ground_state": {"method": "r²SCAN+U+rVV10", "program": "dft", "energy_above_hull_meV_per_atom": 173, "magnetic_order": "antiferromagnetic"}, "notes_on_the_results": {"notes": ["Electrons, whose edge lies at a point near k = (0.67, −0.33, 0.25): 5.73 mₑ in the ab plane and 180 along c, with a harmonic mean of 8.46. Their density-of-states mass, with all bands and valleys, is 10.3 mₑ. At the edge's own wavevector, the next band of its spin lies 0.21 eV higher. Among the states within 0.1 eV of the edge, that vertical distance falls to about 0.06 eV.", "HSE06 puts the conduction bottom at H, so the electrons' masses may differ from these."], "on_the_method": {"known_error": "We have no test on magnets or on bands as narrow as its electrons' and holes', whose masses depend strongly on the functional and the U, and whose real carriers often hop as small polarons."}}, "run_times": {"this_property": ["r²SCAN+U+rVV10 single point with band energies, 6 runs (11 atoms, 150 k-points, spin-polarised): from 11 s (bands at 3 k-points) to 2.7 min (bands at 320 k-points) on 16 vCPUs, summing to 6.5 min.", "BoltzTraP2, band interpolation and Boltzmann transport (11 atoms, 12 bands, 205 irreducible k-points): 5 s on 4 vCPUs (Intel Xeon).", "Together these used 1.7 vCPU-hours."]}}